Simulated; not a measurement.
{"formula": "Ca2Ta2O7", "space_group": "Cmc2_1", "property": "refractive index and optical absorption", "method": {"name": "r²SCAN by independent particles, moved to HSE06's gap, without excitons, local fields, phonons or spin–orbit coupling", "program": "dft", "known_error": "In our tests on 54 crystals with direct gaps over 1.2 eV, it missed the refractive index measured below the gap by 3% on average, while Abbe numbers were about a quarter too high, and absorption near the edge was often only half the measured."}, "notes": ["The onsets share the error of HSE06's gap. In our tests on 35 oxides of early transition metals to which it gave over 4 eV, HSE06's gap was always wider than the measured one, mostly an edge of absorption, by 1.0 eV on average.", "The remaining notes are on the crystal's structure and ground state.", "In a wide-gap oxide of Ti, V, Nb, Ta, Mo or W, the gap in r²SCAN is typically 0 to 15% below the measured edge of absorption, by our tests."], "structure": {"cell": {"a": 3.902, "b": 26.639, "c": 5.546}, "sites": [["Ca", "4a", 0, 0.0557, 0], ["Ca", "4a", 0, 0.2164, 0.4353], ["Ta", "4a", 0, 0.34, 0.4627], ["Ta", "4a", 0, 0.4458, 0.9771], ["O", "4a", 0, 0.0443, 0.4724], ["O", "4a", 0, 0.148, 0.9757], ["O", "4a", 0, 0.2864, 0.6836], ["O", "4a", 0, 0.2981, 0.194], ["O", "4a", 0, 0.3906, 0.766], ["O", "4a", 0, 0.4104, 0.2812], ["O", "4a", 0, 0.488, 0.6679]], "relaxed_in": "r²SCAN", "starting_structure": "a guess, made by putting other elements into another crystal's structure, and relaxing or resizing it with learned potentials"}, "values": {"refractive_index_at_long_wavelengths": 2.0, "electronic_permittivity": 3.99, "refractive_index_at_589_nm": 2.04, "refractive_index_at_589_nm_by_polarisation": {"along a": 2.03, "along b": 2.03, "along c": 2.06}, "birefringence_at_long_wavelengths": 0.026, "birefringence_at_589_nm": 0.028, "abbe_number": 33, "onset_of_direct_absorption_at_1_per_μm_eV": 5.2, "onset_above_band_gap_eV": 0.61, "onset_of_direct_absorption_at_10_per_μm_eV": 5.64, "direct_absorption_at_589_nm_per_μm": 0, "efficiency_of_an_ideal_solar_cell_0.5_μm_thick_by_direct_absorption_percent": 0.0}, "ground_state": {"method": "r²SCAN", "program": "dft", "energy_above_hull_meV_per_atom": 20, "magnetic_order": "none"}, "notes_on_the_results": {"notes": ["Every transition is moved up by 0.98 eV, which makes the least direct gap 4.72 eV, as in HSE06. The band gap in HSE06 is 4.59 eV, and without phonons nothing is absorbed between the two.", "The transition across r²SCAN's least direct gap, at Γ, is weak: its Kane energy 2|p|²/m is 0.01 eV, as a mean over polarisations (0.04 along a, 0.00 along b and 0.00 along c). The first transition at that point whose mean Kane energy is 1 eV or more lies 0.77 eV higher.", "Direct absorption that is under 1 per μm, but can still matter in a thick piece, begins at the least direct gap of 4.72 eV.", "Some polarisation reaches 1 per μm at 4.92 eV, and at 5.48 eV all of them do, a spread of 0.55 eV. By axis, it is first reached at 4.92 eV along a, 5.48 eV along b and 5.20 eV along c. In between, the strongest absorption falls back to 1.9 per μm, at 5.19 eV.", "Up to 12 eV, the mean ε₂, smoothed, has peaks of 6.9 at 7.4 eV and 4.4 at 10.7 eV.", "The remaining notes are on the crystal's structure and ground state.", "The crystal lies 20 meV per atom above another structure of this formula, one built by analogy with a form of Ca₂Nb₂O₇, in space group P2_1."]}, "run_times": {"this_property": ["HSE06 single point with band energies (22 atoms, 36 k-points, bands at 4 k-points): 51 s on 16 vCPUs (AMD EPYC).", "r²SCAN single point with independent-particle optics, 2 runs (22 atoms, 80 k-points): 50 s (1 k-point for the optics, 78 empty bands) and 11 min (104 empty bands) on 4 vCPUs (AMD EPYC).", "Together these used 62 vCPU-minutes."]}}